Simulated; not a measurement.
{"property": "core-level binding energies and their shifts (XPS)", "surface": "Ru(0001), with a quarter layer of O in hcp hollows (2×2)", "species": "AcOH (acetic acid), adsorbed whole. 1 of its O is bonded to 1 Ru of the surface. It donates 1 hydrogen bond.", "structure_from": "r²SCAN+rVV10 in our DFT code relaxed it, after a search with a learned potential. It's the lowest structure found in which the adsorbate stays whole, and its reactions, which may lead lower, weren't searched for. In that functional it lies at -1.38 eV from the clean slab and the free adsorbate.", "series": ["Core levels after adsorption of the carboxylic acids, RCOOH, on Ru(0001), with a quarter layer of O in hcp hollows (2×2), changing the group R", "Core levels after adsorption of AcOH on metals with adsorbed O, changing the metal, with its usual cover of O", "Core levels after adsorption of AcOH on the metals, nitrides and oxides that meet in selective deposition, changing the surface", "Core levels after adsorption of AcOH on Ru(0001), changing how the surface is ended"], "slab": "The slab was cut from the bulk crystal, with 4 atomic layers. The lowest 2 are held at the bulk's places. Here its cell has 64 Ru, 6 O, 2 C and 4 H in all, on 1.01 nm², which makes 0.99 of the added species per nm².", "definition": "A binding energy is the energy that takes one electron out of that atom's core shell, with the other electrons relaxed and the nuclei held, as in the main line of an X-ray photoelectron spectrum (XPS). It counts from the Fermi level. For a shift from a gas, the clean face's work function is added. A shift is this line less the other, so that a positive one is a higher binding energy. Its initial-state part is the change in the depth of the shell's Kohn–Sham level without a hole, and its final-state part is the rest, which is negative where the hole is better screened. Satellites, multiplets and vibrations are left out.", "method": "Plane-wave PAW DFT in VASP 6.6.1, in r²SCAN, RPBE and PBEsol, all on that one structure, with a cutoff of 450 eV, real-space projectors, Gaussian smearing of 0.15 eV, a shifted 3×3 mesh, and the Coulomb kernel cut off across the vacuum. The PAW files are Ru, O, C and H. Each energy is the difference of two self-consistent total energies, with and without the hole (ΔSCF). The hole is spherical and has no spin, and the rest of the core is frozen. The runs have no spin. The electron goes to the Fermi level. Our own classical correction, for a charge and its mirror image with the calculated dipole, takes out the repulsion of the hole's periodic images. Charges are Bader's, from critic2, and count the hole's own. They're only a rough guide to a shift, since a hole makes its atom's basin swell, and the border between two atoms of one element moves easily. So a species' gain of Bader electrons overstates what the hole draws from the slab, most of all where its atom is bonded to the surface. A bond here is a distance within about 0.4 Å of the sum of two covalent radii.", "scale": "The calculation gives only differences, so each functional is made to match one measured line of each element, which no shift depends on: O 1s at 539.9 eV in H2O gas (as given by Ozaki et al., 2016); C 1s at 290.84 eV in CH4 gas (as given by Wang and Chong, 2025); Ru 3d5/2 at 280 eV from the Fermi level in ruthenium (as given by the X-Ray Data Booklet).", "known_errors": "Our lab check was on faces of metals, clean and with atoms or small molecules. r²SCAN missed 19 measured shifts of the substrate's own top atoms by 0.07 eV on average, or 20% of their mean size (RPBE by 0.06 eV and PBEsol by 0.06 eV), and by 0.1 at most, and had the right sign in 15 of the 15 of 0.2 eV or more. It missed 34 binding energies by 0.20 eV on average, or 0.05% (RPBE by 0.26 eV and PBEsol by 0.27 eV), and by 0.7 at most. In a change of those from one species or surface to another it missed by 0.29 eV, or 23% of the changes' mean size. That met our own marks. On the molecules by which we chose the PAW files, r²SCAN's shifts differed on average from those of all-electron PySCF, whose whole core relaxes, by 0.03 eV for O (2%; 8 molecules; 0.05 eV in the final-state part alone), 0.05 eV for C (1%; 10 molecules; 0.03 eV in the final-state part alone) and 0.34 eV for Ru (5%; 3 molecules; 0.07 eV in the final-state part alone). In tests on Al, Cu or Ru, a line moved by 0.02 eV on average and 0.07 at most with the holes twice as far apart, at the same coverage (6 holes, in PBEsol); by 0.01 eV on average and 0.02 at most with a finer k-mesh (6 holes, in PBEsol); by 0.04 eV on average and 0.14 at most with a cutoff of 600 eV and exact projectors (6 holes, in r²SCAN). At the top of a tall species the holes' distance moved one by 0.11 eV. No thicker slab of a metal was tested. No shift of a surface species from a free molecule was checked against measurements, and such a one also has the error of the face's vacuum level. The lines are for this coverage, and include the field of the species in the other cells. In three PBEsol tests outside metals, a quarter of the coverage moved a line by 0.14 to 0.37 eV, or 14 to 27% of the species' change to the vacuum level. A line also depends on its structure: bonds 0.02 Å shorter moved one molecule's Hf 4f by 0.22 eV.", "substrate": {"about": "Its own lines are of a hole in a supercell of 96 atoms of the bulk crystal, at the slab's calculated lattice. The scales' crystals have lattices of their own, so even a pure metal's line can differ a little from the one that sets its scale.", "binding_energy_eV": {"Ru 3d5/2": {"r²SCAN": 279.99, "RPBE": 280.0, "PBEsol": 279.99}}, "clean_face's_work_function_eV": {"r²SCAN": 5.21, "RPBE": 5.02, "PBEsol": 5.3}, "work_function_with_the_species_in_r²SCAN_eV": 4.34}, "lines": [{"line": "O 1s", "atom": "O1", "which_is": "O in AcOH, bonded to C, and to Ru of the surface", "atoms_like_it_with_itself": 1, "bond_lengths_ang": {"C": [1.24], "surface Ru": [2.13]}, "height_over_the_clean_face's_outermost_heavy_atom_ang": 0.9, "binding_energy_eV": {"r²SCAN": 532.13, "RPBE": 532.03, "PBEsol": 532.14}, "shifts": [{"from": "free AcOH's O bonded to C", "eV": {"r²SCAN": -0.85, "RPBE": -1.05, "PBEsol": -0.82}, "initial-state_part_in_r²SCAN_eV": 2.05, "final-state_part_in_r²SCAN_eV": -2.9}], "in_r²SCAN": {"bader_charge_without_and_with_the_hole_e": [-1.21, -0.74], "species'_gain_of_bader_electrons_with_the_hole": 0.52, "correction_for_the_hole's_images_already_included_eV": -0.03}}, {"line": "C 1s", "atom": "C2", "which_is": "C in AcOH, bonded to 2 O and C", "atoms_like_it_with_itself": 1, "bond_lengths_ang": {"O": [1.24, 1.3], "C": [1.49]}, "height_over_the_clean_face's_outermost_heavy_atom_ang": 2.0, "binding_energy_eV": {"r²SCAN": 287.69, "RPBE": 287.45, "PBEsol": 287.58}, "shifts": [{"from": "free AcOH's C bonded to 2 O and C", "eV": {"r²SCAN": -2.36, "RPBE": -2.5, "PBEsol": -2.29}, "initial-state_part_in_r²SCAN_eV": 1.58, "final-state_part_in_r²SCAN_eV": -3.94}], "in_r²SCAN": {"bader_charge_without_and_with_the_hole_e": [1.59, 0.36], "species'_gain_of_bader_electrons_with_the_hole": 0.88, "correction_for_the_hole's_images_already_included_eV": -0.01}}, {"line": "O 1s", "atom": "O3", "which_is": "O in AcOH, bonded to H and C", "atoms_like_it_with_itself": 1, "bond_lengths_ang": {"H": [1.01], "C": [1.3]}, "hydrogen_bonds": ["donated to O, 1.59 Å from the H"], "height_over_the_clean_face's_outermost_heavy_atom_ang": 2.2, "binding_energy_eV": {"r²SCAN": 533.29, "RPBE": 533.21, "PBEsol": 533.2}, "shifts": [{"from": "free AcOH's O bonded to H and C", "eV": {"r²SCAN": -1.64, "RPBE": -1.78, "PBEsol": -1.64}, "initial-state_part_in_r²SCAN_eV": 1.02, "final-state_part_in_r²SCAN_eV": -2.66}], "in_r²SCAN": {"bader_charge_without_and_with_the_hole_e": [-1.24, -0.75], "species'_gain_of_bader_electrons_with_the_hole": 0.49, "correction_for_the_hole's_images_already_included_eV": -0.07}}, {"line": "C 1s", "atom": "C4", "which_is": "C in AcOH, bonded to 3 H and C", "atoms_like_it_with_itself": 1, "bond_lengths_ang": {"H": [1.09, 1.09, 1.09], "C": [1.49]}, "height_over_the_clean_face's_outermost_heavy_atom_ang": 3.3, "doubt": "With a hole in every cell the work function is under 2 eV, so the species probably draws too many electrons. In one such test, putting the holes twice as far apart cut those by 30%, and the line by 0.11 eV.", "binding_energy_eV": {"r²SCAN": 285.69, "RPBE": 285.77, "PBEsol": 285.6}, "shifts": [{"from": "free AcOH's C bonded to 3 H and C", "eV": {"r²SCAN": -0.67, "RPBE": -0.7, "PBEsol": -0.66}, "initial-state_part_in_r²SCAN_eV": 0.98, "final-state_part_in_r²SCAN_eV": -1.65}], "in_r²SCAN": {"bader_charge_without_and_with_the_hole_e": [0.05, -1.11], "species'_gain_of_bader_electrons_with_the_hole": 0.43, "correction_for_the_hole's_images_already_included_eV": -0.32}}, {"line": "Ru 3d5/2", "atom": "Ru5", "which_is": "surface Ru bonded to 9 Ru, and to O of the species", "atoms_like_it_with_itself": 1, "bond_lengths_ang": {"Ru": "2.58 to 2.72", "species O": [2.13]}, "height_over_the_clean_face's_outermost_heavy_atom_ang": -1.2, "binding_energy_eV": {"r²SCAN": 279.74, "RPBE": 279.76, "PBEsol": 279.8}, "shifts": [{"from": "the substrate's own line", "eV": {"r²SCAN": -0.25, "RPBE": -0.23, "PBEsol": -0.2}, "initial-state_part_in_r²SCAN_eV": -0.21, "final-state_part_in_r²SCAN_eV": -0.04}], "in_r²SCAN": {"bader_charge_without_and_with_the_hole_e": [0.18, -0.12], "correction_for_the_hole's_images_already_included_eV": 0.0}}], "agreement_of_the_functionals": {"shifts_whose_sign_they_agree_on": 5, "shifts_whose_sign_they_disagree_on": 0, "their_mean_span": "0.14 eV, or 12% of the shifts' mean size"}, "clean_face's_top_atoms'_binding_energies_in_r²SCAN_eV": ["O bonded to 3 Ru, 0.0 Å deep: 530.12", "Ru bonded to O and 9 Ru, 1.1 Å deep: 280.10", "Ru bonded to 9 Ru, 1.2 Å deep: 279.49", "Ru bonded to 12 Ru, 3.2 Å deep: 280.20"], "structure": {"about": "In Å, with z along the outward normal. The atoms with lines are numbered, and the rest of the species and the slab's nearest atoms follow.", "cell_ang": [[10.788, 0.0, 0.0], [-5.394, 9.343, 0.0], [0.0, 0.0, 22.0]], "atoms": ["O1 0.00 0.00 0.00", "C2 0.48 -0.32 1.09", "O3 1.59 -0.97 1.27", "C4 -0.26 0.01 2.35", "Ru5 0.19 -0.11 -2.12", "H 0.44 0.18 3.17", "H -0.88 -0.85 2.61", "H -0.90 0.87 2.19", "H 2.06 -1.21 0.42", "O 2.86 -1.65 -0.89", "Ru 1.55 0.69 -4.16", "Ru 0.19 -1.68 -4.16", "Ru -1.18 0.69 -4.16", "Ru 2.89 -0.01 -2.09", "Ru 1.46 -2.50 -2.09", "Ru 1.62 2.19 -2.07", "Ru -1.09 -2.50 -2.07", "Ru -2.53 -0.01 -2.08", "Ru -1.25 2.20 -2.08", "O -2.50 -1.67 -0.94", "O 0.19 3.00 -0.95", "Ru 4.31 -2.48 -2.06"]}, "run_times": ["the ground state of a slab in VASP, in PBEsol and then RPBE and then r²SCAN (76 atoms): 1,816 s on 16 vCPUs (Intel Xeon).", "a core hole of a slab in VASP, in PBEsol and then RPBE and then r²SCAN, 5 runs (76 atoms): 1,182 to 2,464 s each on 16 vCPUs (AMD EPYC)."]}